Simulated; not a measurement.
{"formula": "La3Au9Ga2", "space_group": "Immm", "property": "optical response and colour of a metal", "method": {"name": "r²SCAN", "program": "dft", "known_error": "In our tests on 21 metals, its reflectance near 633 nm missed the measured one by 4 percentage points in the median, but by 19 to 28 in copper, TiN and AuAl₂, and in an earlier test by 38 in VN."}, "notes": ["The spectrum is that of independent particles, without local fields or spin–orbit coupling. The free electrons' damping isn't calculated, but taken as 0.1 eV. The transitions between bands are smeared by 0.1 eV, and their lifetimes, which would smooth peaks and dips, are left out.", "A reflectance is a flat surface's at normal incidence, and the colour is that of its mirror reflection in daylight. They and ε are means over polarisations. The film is free-standing and has that mean ε, and the sunlight is AM1.5G. The sphere is far smaller than the wavelength, and a value for a range is a mean over photon energy.", "r²SCAN puts the filled d bands of Au too high, so any transitions from them begin too low, in a true metal by some tenths of an eV. r²SCAN misplaces the f levels of La, so the transitions from or to them are unreliable.", "The lowest plasmon is taken as the first energy at which ε₁ rises through zero with an ε₂ under 2, or under 5 if that zero is sharp. The strongest peak of energy loss can lie far higher. Over 8 eV ε₁ often grazes zero, so the plasmon can be many eV wide, and another zero could have counted. Its energy hasn't been tested against measurement."], "structure": {"cell": {"a": 4.55, "b": 10.205, "c": 13.01}, "sites": [["La", "2a", 0, 0, 0], ["La", "4i", 0, 0, 0.305], ["Au", "2d", 0.5, 0, 0.5], ["Au", "8l", 0, 0.2833, 0.1269], ["Au", "8l", 0, 0.3665, 0.3394], ["Ga", "4h", 0, 0.2079, 0.5]], "relaxed_in": "r²SCAN", "starting_structure": "a calculated one from the Alexandria database"}, "values": {"unscreened_plasma_energy_of_free_electrons_eV": 3.63, "least_unscreened_plasma_energy_over_polarisations_eV": 2.87, "polarisation_of_plasmon_and_onset": "along a", "lowest_plasmon_eV": 11.27, "interband_onset_eV": null, "reflectance_percent": {"450 nm": 50, "550 nm": 57, "633 nm": 65, "650 nm": 66}, "permittivity_at_633_nm": {"ε1": -9.5, "ε2": 15}, "interband_ε2": {"0.5 eV": 85, "0.75 eV": 68, "1 eV": 49, "1.25 eV": 33, "1.5 eV": 26, "2 eV": 14, "3 eV": 8.7, "5 eV": 7.1}, "plasmonic_quality_−ε1/ε2_at_633_nm": 0.64, "colour_CIELAB": {"L*": 81, "a*": 2, "b*": 8, "C*": 8}, "sunlight_absorbed_by_an_opaque_piece_percent": 35, "daylight_through_a_10_nm_film_percent": 32, "width_of_hyperbolic_range_eV": 0.0, "absorption_of_a_small_sphere_in_water_um2_per_um3": {"400 to 700 nm": 23, "700 to 1350 nm": 4.2}, "mean_interband_ε2_from_800_to_2500_nm": 50}, "ground_state": {"method": "r²SCAN", "program": "dft", "energy_above_hull_meV_per_atom": 74, "magnetic_order": "none"}, "notes_on_the_results": {"notes": ["The free electrons' plasma energy is 3.63 eV (4.3 along a, 3.5 along b and 2.9 along c). The plasmon is given for light polarised along a, where the crystal conducts best. That polarisation's ε₁ first rises through zero at 3.75 eV, but with an ε₂ of 6.7 that is too damped to count as a plasmon. The lowest zero that is sharp, or has little loss, is the plasmon at 11.27 eV.", "For light polarised along a, the ε₂ of the transitions between bands is already over 1 at 0.3 eV, the lowest energy that is looked at, so no onset is given. A clear window, in which it stays under 1 just above the plasmon, is looked for only where the plasmon lies under 5 eV.", "At 633 nm, depending on the polarisation, it reflects 70% along a, 64% along b and 61% along c, a contrast of 9 points.", "The absorption of a small sphere of it in water has no strong, clear peak between 0.5 and 5 eV, but rises to 67 μm² per μm³ by 5 eV. The sphere's plasmon needs ε₁ near −3.5 and a small ε₂.", "From 3.44 eV to 4.92 eV, ε₁ is negative for one polarisation and positive for another. But to count as hyperbolic it has to be larger in size than ε₂ in both, and no such range is 0.05 eV wide. Within that stretch it comes nearest at 4.40 eV, where ε is 1.4 + 7.1i along a, −0.26 + 8.8i along b and −1.6 + 7.3i along c."]}, "run_times": {"this_property": ["r²SCAN single point with independent-particle optics (14 atoms, 288 k-points, 144-point k-mesh for the optics, 240 bands, k·p interpolation between the k-points): 1.7 min on 16 vCPUs (Intel Xeon)."]}}